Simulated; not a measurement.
{"formula": "KAgAl2Br8", "space_group": "P-3", "property": "effective masses", "method": {"name": "r²SCAN+rVV10 without spin–orbit coupling or phonons, as the bare bands' conductivity masses, averaged over each edge's carriers at 300 K", "program": "The DFT code and BoltzTraP2 26.3.1", "known_error": "We have no test on bands as narrow as its holes', whose masses depend strongly on the functional, and whose real carriers often hop as small polarons, while in our tests the electrons' masses of 12 semiconductors were 8% off HSE06's."}, "notes": ["A carrier's mass is the harmonic mean over directions.", "The distance to the next band is the least at one k-point, among the states within 0.1 eV of the edge.", "The remaining notes are on the crystal's structure and ground state.", "r²SCAN+rVV10 puts Cu's and Ag's filled d levels too high, so such a compound's gap is typically 1 to 2 eV too narrow, and can close."], "values": {"electron_mass_mₑ": 0.36, "electron_masses_by_direction_mₑ": {"in the ab plane": 0.37, "along c": 0.35}, "electron_density_of_states_mass_mₑ": 0.35, "effective_density_of_conduction_states_at_300_K_per_cm3": 5.3e+18, "conduction_bottom_at": "Γ", "distance_to_the_next_conduction_band_eV": 1.44, "hole_mass_mₑ": 4.1, "hole_masses_by_direction_mₑ": {"in the ab plane": 3.6, "along c": 5.8}, "hole_density_of_states_mass_mₑ": 8.8, "effective_density_of_valence_states_at_300_K_per_cm3": 6.5e+20, "valence_top_at": "M", "distance_to_the_next_valence_band_eV": 0.0}, "structure": {"cell": {"a": 6.654, "c": 9.606}, "sites": [["K", "1a", 0, 0, 0], ["Ag", "1b", 0, 0, 0.5], ["Al", "2d", "1/3", "2/3", 0.2464], ["Br", "2d", "1/3", "2/3", 0.0067], ["Br", "6g", -0.0006, 0.3381, 0.3195]], "relaxed_in": "r²SCAN+rVV10", "starting_structure": "a calculated one from the Alexandria database"}, "ground_state": {"method": "r²SCAN+rVV10", "program": "dft", "energy_above_hull_meV_per_atom": 6, "magnetic_order": "none"}, "run_times": {"this_property": ["r²SCAN+rVV10 single point with band energies, 6 runs (12 atoms, 24 k-points): from 7 s (bands at 38 k-points) to 33 s (bands at 258 k-points) on 16 vCPUs (Intel Xeon), summing to 2.0 min.", "BoltzTraP2, band interpolation and Boltzmann transport (12 atoms, 3 bands, 578 irreducible k-points): 19 s on 4 vCPUs (AMD EPYC).", "Together these used 33 vCPU-minutes."]}}